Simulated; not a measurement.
{"formula": "La3SiN4F", "space_group": "Pnma", "property": "surface energy and band edges", "of": {"face": "(0 1 0)", "termination": "La, with N at 0.24 Å beneath it as cut"}, "method": {"name": "r²SCAN on a slab, with HSE06 for the band edges that are marked so", "program": "dft", "known_error": "In our tests on ten faces, ionisation energies were on average 0.4 eV off in HSE06 and 0.8 in r²SCAN, and up to 1.1 and 1.7 too low (MgO), and seven faces' affinities 0.3 and 0.4 eV off on average, and up to 0.9 and 1.2; the surface energy is untested."}, "notes": ["The band edges are the crystal's own, and leave out the face's states in the gap.", "The cut breaks 23.3 La–N (2.52 to 3.01 Å) and 5.8 La–F (2.77 Å) bonds per nm², for the two new faces together.", "The slab is bare and stoichiometric. A learned potential (PET-OMat) chose its cut and starting positions, from which r²SCAN relaxed it, with its middle held. A reconstruction may have been missed.", "The remaining notes are on the crystal's structure and ground state.", "The gap in r²SCAN is typically 20 to 30% too narrow, by our tests."], "caution": "Some of these results are doubtful; see the notes after them.", "values": {"surface_energy_J_per_m2": 0.92, "ionisation_energy_eV": 2.44, "electron_affinity_eV": 0.07, "ionisation_energy_hse06_eV": 2.73, "electron_affinity_hse06_eV": -0.3, "gap_at_face_eV": 1.66, "empty_surface_states_below_conduction_bottom_eV": 0.71, "tensile_surface_stress_averaged_over_directions_N_per_m": 2.2, "outer_atoms_move_out_from_slab_middle_A": {"La": 0.01}}, "structure": {"cell": {"a": 9.936, "b": 7.739, "c": 6.9}, "sites": [["La", "4c", 0.0335, 0.25, 0.0861], ["La", "8d", 0.1624, 0.0253, 0.5995], ["Si", "4c", 0.3935, 0.25, 0.809], ["N", "4c", 0.2232, 0.25, 0.8731], ["N", "4c", 0.4925, 0.25, 0.0199], ["N", "8d", 0.0777, 0.5568, 0.1906], ["F", "4c", 0.2736, 0.25, 0.3378]], "relaxed_in": "r²SCAN", "starting_structure": "a calculated one from the Materials Project", "slab": {"atoms": 108, "thickness_A": 23.2, "surface_cell": {"a": 6.9, "b": 9.94, "gamma": 90.0}}}, "ground_state": {"method": "r²SCAN", "program": "dft", "energy_above_hull_meV_per_atom": 0, "magnetic_order": "none"}, "notes_on_the_results": {"notes": ["The lowest of the face's empty states lies only 0.78 eV under the vacuum level, and so may reach well outside the face."]}, "run_times": {"this_property": ["The learned potential PET-OMat, first guess at the structure, which DFT may not use (36 atoms): 10 s on 4 vCPUs (AMD EPYC).", "The learned potential PET-OMat, screening and relaxations of candidate slabs, 4 runs: from 60 s (at most 128 atoms, 1 face) to 9.0 min (at most 128 atoms, 11 faces) on 16 vCPUs, summing to 15 min.", "r²SCAN relaxation in a fixed cell, 6 runs (cell with vacuum): from 35 s (72 atoms, 4 k-points, 6 steps) to 1.7 min (108 atoms, 9 k-points, 7 steps) on 16 vCPUs (Intel Xeon), summing to 6.3 min.", "r²SCAN single point, 8 runs (cell with vacuum): from 11 s (72 atoms, 9 k-points) to 59 s (72 atoms, 4 k-points) on 16 vCPUs, summing to 5.7 min.", "r²SCAN single point, 4 runs: from 18 s (36 atoms, 36 k-points) to 59 s (72 atoms, 4 k-points, cell with vacuum) on 4 vCPUs (Intel Xeon), summing to 2.0 min.", "r²SCAN single point with band energies, 3 runs (108 atoms, cell with vacuum): from 45 s (9 k-points, bands at 14 k-points) to 4.8 min (9 k-points, bands at 16 k-points) on 16 vCPUs, summing to 7.9 min.", "r²SCAN single point with band energies, 2 runs (36 atoms, bands at 1 k-point): 22 s (24 k-points) and 25 s (3×3×3 k-mesh) on 4 vCPUs (Intel Xeon).", "HSE06 single point with band energies (36 atoms, 24 k-points, bands at 2 k-points): 34 s on 32 vCPUs (AMD EPYC).", "HSE06 single point, 3 runs (72 atoms, 4 k-points, cell with vacuum): 86 s to 3.1 min each on 16 vCPUs (Intel Xeon), summing to 7.3 min.", "Together these used 12 vCPU-hours.", "These runs were for 3 cuts of its faces together."]}}